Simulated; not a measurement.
{"formula": "Zr2N2S", "space_group": "P6_3/mmc", "property": "band gap", "method": {"name": "HSE06, without phonons or spin–orbit coupling, but for the values that name the coupling", "program": "dft", "known_error": "In our tests on 150 semiconductors to which it gave 1 to 4 eV, HSE06 missed the measured gap by 0.3 eV on average, and was up to about 1 eV too narrow in ionic ones."}, "structure": {"cell": {"a": 3.617, "c": 12.87}, "sites": [["Zr", "4f", "1/3", "2/3", 0.1021], ["N", "4f", "1/3", "2/3", 0.5677], ["S", "2b", 0, 0, 0.25]], "relaxed_in": "r²SCAN", "starting_structure": "a measured one from the Crystallography Open Database"}, "values": {"band_gap_eV": 1.43, "gap_type": "indirect", "valence_top_at": "Γ", "conduction_bottom_at": "K", "least_direct_gap_eV": 2.63, "least_direct_gap_at": "K", "band_gap_with_spin_orbit_eV": 1.43}, "measured": ["Measured on Zr2SN2 (P63/mmc): optical gap 2.9 eV (film, nanostructure, 99 nm, ellipsometry)."], "ground_state": {"method": "r²SCAN", "program": "dft", "energy_above_hull_meV_per_atom": 0, "band_gap_eV": 0.9, "magnetic_order": "none"}, "notes_on_the_results": {"notes": ["Spin–orbit coupling doesn't change the gap in r²SCAN on this structure, and so is taken not to change HSE06's."]}, "run_times": {"this_property": ["HSE06 single point with band energies (10 atoms, 192 k-points, bands at 1 k-point): 33 s on 16 vCPUs (AMD EPYC).", "r²SCAN+SOC single point with band energies (10 atoms, 98 k-points, with a search for the band edges): 25 s on 16 vCPUs (AMD EPYC).", "Together these used 15 vCPU-minutes.", "Of these, the runs added for a study of the band edges with spin–orbit coupling used 6.7 vCPU-minutes."]}}